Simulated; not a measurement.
{"formula": "SrGeTe3", "space_group": "P2_1/c", "property": "effective masses", "method": {"name": "r²SCAN+rVV10 without spin–orbit coupling or phonons, as the bare bands' conductivity masses, averaged over each edge's carriers at 300 K", "program": "The DFT code and BoltzTraP2 26.3.1", "known_error": "In our tests against HSE06 with spin–orbit coupling, r²SCAN's mean masses were 8% off for the electrons of 12 semiconductors and 13% off for the holes of nine, which were mostly too light."}, "notes": ["A carrier's mass is the harmonic mean over directions.", "The distance to the next band is the least at one k-point, among the states within 0.1 eV of the edge.", "Spin–orbit coupling on its heavy atoms can change the masses markedly.", "The remaining notes are on the crystal's structure and ground state.", "Without spin–orbit coupling, a narrow gap in r²SCAN+rVV10 of a compound of Sb, Te, Hg or Tl can be too wide as well as too narrow."], "structure": {"cell": {"a": 8.554, "b": 11.504, "c": 8.002, "beta": 114.02}, "sites": [["Sr", "4e", 0.137, 0.0465, 0.3196], ["Ge", "4e", 0.2886, 0.6958, 0.1892], ["Te", "4e", -0.0009, 0.6973, 0.5707], ["Te", "4e", 0.2689, 0.0153, 0.7731], ["Te", "4e", 0.4594, 0.6717, 0.9785]], "relaxed_in": "r²SCAN+rVV10", "starting_structure": "a calculated one from the Open Quantum Materials Database"}, "values": {"electron_mass_mₑ": 0.55, "electron_masses_by_direction_mₑ": {"at 9° from [10−1]": 0.36, "along b": 0.55, "at 13° from [101]": 1.1}, "electron_density_of_states_mass_mₑ": 0.51, "effective_density_of_conduction_states_at_300_K_per_cm3": 9.2e+18, "conduction_bottom_at": "Γ", "distance_to_the_next_conduction_band_eV": 0.27, "hole_mass_mₑ": 0.69, "hole_masses_by_direction_mₑ": {"along [10−1]": 0.27, "along b": 2.7, "at 3° from [101]": 3.2}, "hole_density_of_states_mass_mₑ": 1.6, "effective_density_of_valence_states_at_300_K_per_cm3": 4.9e+19, "valence_top_at": "Γ", "distance_to_the_next_valence_band_eV": 0.0}, "ground_state": {"method": "r²SCAN+rVV10", "program": "dft", "energy_above_hull_meV_per_atom": 88, "magnetic_order": "none"}, "run_times": {"this_property": ["r²SCAN+rVV10 single point with band energies, 6 runs (20 atoms, 40 k-points): from 19 s (bands at 32 k-points) to 65 s (bands at 320 k-points) on 16 vCPUs (AMD EPYC), summing to 4.5 min.", "BoltzTraP2, band interpolation and Boltzmann transport (20 atoms, 6 bands, 723 irreducible k-points): 16 s on 4 vCPUs (Intel Xeon).", "Together these used 72 vCPU-minutes."]}}